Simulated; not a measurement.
{"material": "amorphous Ti₀.₇Hf₀.₃O₂ on 4H-SiC", "family": "amorphous insulators on GaN and silicon carbide", "design": {"channel": "4H-SiC", "host": "Ti", "guest": "Hf", "share": 0.3, "nitrogen": 0}, "what": "one cell of amorphous Ti₀.₇Hf₀.₃O₂", "formula": "Hf10Ti24O68", "method": "Quenched from the melt with the learned potential PET-MAD, which also gave the vibrations, and relaxed with its cell in r²SCAN (our DFT code). The gap with vibrations is from one snapshot, so its difference from the gap at rest is noisy. A gap is at Γ. It passes over one filled level for every 20 anions, and up to as many empty ones that are spread over fewer than ten atoms. The number of empty levels that are passed over is 1 in r²SCAN, 0 in HSE06, and in dielectric-dependent PBE0 1 at rest and 1 in the snapshot. So those four gaps may not all end on the same level. With no empty level passed over in each, and the same filled ones, the gaps would be 3.32, 4.52, 4.88 and 4.63 eV. Our DFT code is version 0.2.0, and VASP is version 6.6.1, in our patched build r10. PET-MAD gives forces in two ways, as the gradient of its energy and by a quicker direct prediction, which needn't agree with it. This cell was quenched with the gradient, and the glasses in the method's own check against measurements with the direct forces. The optical permittivity is from r²SCAN in VASP.", "check_against_measurements": {"summary": "Barriers for holes were compared with 18 photoemission values from three groups, mostly of simple oxides on GaN. A change of insulator within one group's values was 0.63 eV off, against 1.03 eV for predicting no change, but among the metal oxides alone it was hardly better than predicting no change. Barriers for electrons failed the same check (1.6 eV off, no better than no change), and oxynitrides, the interface's own dipole and the other properties are unchecked.", "properties": {"barrier for holes": {"bar": "missed, with an error in a change of 0.63 eV, where 0.5 was allowed and predicting no change gives 1.03", "least_change_taken_as_resolved": "0.65 eV"}}, "failed": {"barrier for electrons": "an error in a change of 1.63 eV, against a bar of 0.50 and 1.60 for predicting no change"}}, "known_limit": "Against 12 measured cases on GaN and SiC, ten of this method's conduction edges were within about 0.8 eV, as often high as low. MgO's was about 3 eV too low, and that of an oxide of Al and Ti 1.5 eV too high. So a change in the barrier for electrons between insulators was no better than predicting none.", "caveats": ["By our own rule, a cell is partly crystallised if its cations' strongest Bragg peak is over half a perfect crystal's. Glassy ones have 0.15 to 0.4 of it, and some lie between.", "The hybrid's gaps of these glasses can miss those of real films by about 2 eV either way. Silica's is 9.9 eV against a measured 8.9 (Afanas'ev and Stesmans, 2000), and MgO's barriers on GaN are 2.3 eV for holes and 0.1 for electrons, against a measured 1.2 and 2.8 (Supardan and colleagues, 2019)."], "quench_ps": 14.7, "partly_crystallised": false, "density_g_cm3": 5.146, "optical_permittivity_zz": 4.807, "gap_ev": {"r2scan": 3.387, "hse06": 4.518, "dielectric_dependent_pbe0": 4.946, "dielectric_dependent_pbe0_with_vibrations": 4.702}, "cations": {"Hf": {"anions_around": 6.2, "median_bond_angstrom": 2.1}, "Ti": {"anions_around": 5.292, "median_bond_angstrom": 1.914}}, "largest_force_left_ev_angstrom": 0.019, "structure_from_learned_potential": {"lattice_angstrom": [[10.931, 0.0, 0.0], [0.0, 10.931, 0.0], [0.0, 0.0, 10.931]], "sites_fractional": [["O", 0.2701, 0.2397, 0.7836], ["O", 0.5771, 0.5592, 0.7748], ["O", 0.8657, 0.6046, 0.074], ["O", 0.0103, 0.5425, 0.2709], ["Ti", 0.0473, 0.5311, 0.9005], ["O", 0.5408, 0.2221, 0.7368], ["O", 0.0935, 0.5174, 0.7266], ["O", 0.9268, 0.2628, 0.0802], ["O", 0.7324, 0.495, 0.254], ["Ti", 0.3194, 0.0348, 0.074], ["Hf", 0.7647, 0.544, 0.8305], ["Hf", 0.0665, 0.4323, 0.4041], ["O", 0.4903, 0.4685, 0.307], ["O", 0.9499, 0.082, 0.5247], ["Hf", 0.7449, 0.7749, 0.6013], ["O", 0.6259, 0.4838, 0.5057], ["O", 0.194, 0.1465, 0.0415], ["Hf", 0.325, 0.2982, 0.5076], ["Ti", 0.1074, 0.939, 0.2519], ["O", 0.3618, 0.1342, 0.5752], ["O", 0.3762, 0.2391, 0.339], ["O", 0.0244, 0.9023, 0.3879], ["O", 0.5664, 0.7599, 0.6031], ["O", 0.7566, 0.2963, 0.4496], ["Ti", 0.0444, 0.9196, 0.5515], ["O", 0.1026, 0.6144, 0.0369], ["Ti", 0.6414, 0.394, 0.3377], ["Ti", 0.7665, 0.4181, 0.5764], ["O", 0.7478, 0.3731, 0.7312], ["O", 0.4101, 0.4479, 0.9152], ["O", 0.2902, 0.8961, 0.9978], ["O", 0.8743, 0.8015, 0.2061], ["O", 0.7551, 0.1156, 0.6423], ["O", 0.2492, 0.4276, 0.378], ["Ti", 0.0712, 0.2194, 0.1559], ["Hf", 0.4889, 0.5747, 0.6115], ["O", 0.9316, 0.4504, 0.5351], ["Hf", 0.3782, 0.8296, 0.5558], ["Ti", 0.3349, 0.404, 0.2365], ["Ti", 0.4879, 0.5923, 0.9301], ["Ti", 0.2669, 0.7102, 0.1048], ["O", 0.5851, 0.1165, 0.4164], ["Ti", 0.8231, 0.2915, 0.9596], ["O", 0.7041, 0.924, 0.0372], ["O", 0.7739, 0.8384, 0.7783], ["Ti", 0.9898, 0.6592, 0.1639], ["Ti", 0.3143, 0.7899, 0.8285], ["Ti", 0.7035, 0.5624, 0.099], ["Ti", 0.7523, 0.8211, 0.335], ["O", 0.3117, 0.5711, 0.1928], ["O", 0.048, 0.2704, 0.3082], ["O", 0.8444, 0.1599, 0.8526], ["O", 0.9438, 0.8977, 0.9881], ["O", 0.7345, 0.9189, 0.4868], ["O", 0.6867, 0.6723, 0.9456], ["O", 0.3829, 0.7816, 0.1994], ["O", 0.5857, 0.003, 0.8178], ["O", 0.6637, 0.2061, 0.9705], ["O", 0.6161, 0.741, 0.281], ["O", 0.1485, 0.7849, 0.8221], ["O", 0.1252, 0.7866, 0.1816], ["O", 0.0068, 0.2611, 0.7258], ["Ti", 0.9224, 0.1238, 0.6905], ["Hf", 0.7642, 0.0994, 0.4414], ["O", 0.1496, 0.3955, 0.9033], ["Ti", 0.9923, 0.6016, 0.6124], ["O", 0.2037, 0.349, 0.137], ["O", 0.706, 0.4361, 0.9899], ["O", 0.0132, 0.9886, 0.7279], ["O", 0.4951, 0.7823, 0.8864], ["O", 0.7802, 0.0044, 0.2763], ["O", 0.4145, 0.6708, 0.445], ["O", 0.2514, 0.0191, 0.2419], ["O", 0.5333, 0.5928, 0.0975], ["O", 0.4776, 0.0639, 0.1728], ["O", 0.9587, 0.7839, 0.6217], ["O", 0.1995, 0.8819, 0.552], ["O", 0.3649, 0.9246, 0.727], ["O", 0.4081, 0.1374, 0.9535], ["O", 0.4321, 0.3177, 0.1096], ["Hf", 0.9732, 0.8321, 0.8256], ["Ti", 0.6455, 0.8494, 0.8983], ["O", 0.3519, 0.6873, 0.6925], ["O", 0.3944, 0.4241, 0.6089], ["O", 0.1532, 0.3273, 0.5581], ["O", 0.8078, 0.7085, 0.4361], ["Ti", 0.6688, 0.1433, 0.794], ["O", 0.4233, 0.9319, 0.4176], ["Ti", 0.5524, 0.2032, 0.1], ["Ti", 0.4646, 0.6592, 0.2798], ["Ti", 0.1421, 0.3439, 0.7285], ["Hf", 0.4024, 0.1066, 0.7525], ["O", 0.9113, 0.4292, 0.8961], ["O", 0.0051, 0.0467, 0.1726], ["O", 0.9317, 0.6485, 0.8302], ["O", 0.3246, 0.6601, 0.9522], ["Hf", 0.3023, 0.306, 0.9684], ["O", 0.0964, 0.6032, 0.4966], ["O", 0.795, 0.5933, 0.6491], ["Ti", 0.4452, 0.0777, 0.3465], ["Ti", 0.8504, 0.9455, 0.1192], ["O", 0.6395, 0.2649, 0.2229]]}, "structure_after_r2scan": {"lattice_angstrom": [[11.016, 0.136, -0.129], [0.136, 10.744, -0.177], [-0.129, -0.177, 10.97]], "sites_fractional": [["O", 0.2643, 0.2343, 0.7904], ["O", 0.5736, 0.5626, 0.782], ["O", 0.8984, 0.5682, 0.0573], ["O", 0.0219, 0.5559, 0.28], ["Ti", 0.0298, 0.5245, 0.9199], ["O", 0.5343, 0.2314, 0.746], ["O", 0.0918, 0.5131, 0.745], ["O", 0.9284, 0.267, 0.0845], ["O", 0.738, 0.5019, 0.2414], ["Ti", 0.3179, 0.0275, 0.0804], ["Hf", 0.7631, 0.5453, 0.8245], ["Hf", 0.0757, 0.4423, 0.4123], ["O", 0.4955, 0.47, 0.2976], ["O", 0.9436, 0.0738, 0.5239], ["Hf", 0.7437, 0.7817, 0.6006], ["O", 0.632, 0.496, 0.4923], ["O", 0.1909, 0.1395, 0.0466], ["Hf", 0.3288, 0.298, 0.5113], ["Ti", 0.1106, 0.9407, 0.2642], ["O", 0.3656, 0.1327, 0.5791], ["O", 0.3726, 0.2381, 0.3407], ["O", 0.0142, 0.8894, 0.385], ["O", 0.5674, 0.7652, 0.6064], ["O", 0.7607, 0.2991, 0.4368], ["Ti", 0.039, 0.9152, 0.5483], ["O", 0.1136, 0.6169, 0.0386], ["Ti", 0.6496, 0.4006, 0.3247], ["Ti", 0.7696, 0.4246, 0.5648], ["O", 0.7381, 0.3785, 0.7118], ["O", 0.4031, 0.431, 0.9176], ["O", 0.2845, 0.8849, 0.0032], ["O", 0.8551, 0.7795, 0.1906], ["O", 0.7488, 0.1201, 0.6369], ["O", 0.2559, 0.4364, 0.3849], ["Ti", 0.0705, 0.2192, 0.1636], ["Hf", 0.4966, 0.5784, 0.6081], ["O", 0.9362, 0.457, 0.5354], ["Hf", 0.375, 0.8347, 0.5558], ["Ti", 0.3347, 0.4039, 0.2417], ["Ti", 0.4791, 0.5728, 0.929], ["Ti", 0.2666, 0.7132, 0.0994], ["O", 0.5844, 0.1203, 0.409], ["Ti", 0.8187, 0.2941, 0.9654], ["O", 0.704, 0.9423, 0.0362], ["O", 0.7759, 0.8462, 0.7769], ["Ti", 0.9949, 0.6584, 0.1622], ["Ti", 0.3138, 0.7887, 0.8261], ["Ti", 0.7126, 0.5771, 0.0907], ["Ti", 0.7512, 0.8141, 0.3346], ["O", 0.3176, 0.5692, 0.1851], ["O", 0.0528, 0.275, 0.3161], ["O", 0.8408, 0.1652, 0.8498], ["O", 0.9465, 0.8915, 0.9942], ["O", 0.7279, 0.9192, 0.4815], ["O", 0.714, 0.6877, 0.951], ["O", 0.3778, 0.7838, 0.204], ["O", 0.5838, 0.0071, 0.8088], ["O", 0.6595, 0.2097, 0.9679], ["O", 0.6113, 0.7402, 0.284], ["O", 0.1497, 0.7891, 0.8145], ["O", 0.1246, 0.7907, 0.1825], ["O", 0.999, 0.2631, 0.7089], ["Ti", 0.9152, 0.1242, 0.6905], ["Hf", 0.7614, 0.0999, 0.4392], ["O", 0.1333, 0.3828, 0.9156], ["Ti", 0.9946, 0.601, 0.6276], ["O", 0.2006, 0.3474, 0.1459], ["O", 0.7032, 0.4456, 0.9828], ["O", 0.0098, 0.9899, 0.7299], ["O", 0.5001, 0.7895, 0.8912], ["O", 0.7875, 0.9986, 0.2774], ["O", 0.4141, 0.6714, 0.4451], ["O", 0.2546, 0.0204, 0.2483], ["O", 0.543, 0.5963, 0.0882], ["O", 0.4769, 0.0569, 0.1726], ["O", 0.9551, 0.7839, 0.6231], ["O", 0.1978, 0.892, 0.5414], ["O", 0.3596, 0.9248, 0.7297], ["O", 0.4026, 0.1264, 0.9578], ["O", 0.427, 0.3097, 0.1135], ["Hf", 0.9731, 0.8351, 0.8265], ["Ti", 0.6461, 0.8532, 0.8972], ["O", 0.3554, 0.6873, 0.6884], ["O", 0.4173, 0.4206, 0.6028], ["O", 0.162, 0.3377, 0.5668], ["O", 0.8076, 0.7043, 0.4357], ["Ti", 0.6653, 0.1486, 0.7897], ["O", 0.4284, 0.9309, 0.4216], ["Ti", 0.55, 0.1946, 0.0953], ["Ti", 0.4628, 0.6595, 0.2813], ["Ti", 0.1354, 0.3409, 0.7352], ["Hf", 0.4042, 0.1069, 0.7559], ["O", 0.8986, 0.4149, 0.8793], ["O", 0.0077, 0.0444, 0.1814], ["O", 0.9338, 0.6476, 0.8286], ["O", 0.3276, 0.6571, 0.946], ["Hf", 0.2904, 0.2957, 0.977], ["O", 0.1054, 0.6056, 0.5209], ["O", 0.7911, 0.5993, 0.6496], ["Ti", 0.4437, 0.0741, 0.3442], ["Ti", 0.8474, 0.9395, 0.1207], ["O", 0.6416, 0.2635, 0.214]]}, "run_times": ["r²SCAN and HSE06 on the channel's crystal in our DFT code (8 atoms): 8 s on 16 vCPUs (Intel Xeon).", "melt and quench of the insulator on the channel with PET-MAD, 10 runs (279 atoms): 821 to 2,908 s each on 16 vCPUs (AMD EPYC, Intel Xeon).", "r²SCAN relaxation of the stack in our DFT code, 10 runs (375 atoms): 236 to 998 s each on 16 vCPUs (AMD EPYC, Intel Xeon).", "melt, quench and vibrations of the glass with PET-MAD, on its energy's gradient, 6 runs (102 atoms): 4,078 to 4,319 s each on 4 vCPUs (AMD EPYC).", "r²SCAN relaxation of the glass in our DFT code, 6 runs (102 atoms): 180 to 432 s each on 16 vCPUs (AMD EPYC).", "levels of the glass in our DFT code, once with HSE06 and twice with dielectric-dependent PBE0, 6 runs (102 atoms): 377 to 1,117 s each on 16 vCPUs (AMD EPYC, Intel Xeon)."]}